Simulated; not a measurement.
{"formula": "MnMoO4", "space_group": "C2/m", "property": "relaxed structure and ground state", "method": {"name": "r²SCAN+D3", "program": "dft", "in_general": "The crystal is relaxed with density functional theory in a plane-wave PAW code, using r²SCAN+D3, with spin. That is r²SCAN, a meta-GGA functional, with the D3(BJ) correction for dispersion forces. DFT starts from a learned potential's guess (PET-MAD or PET-OMat) where that lies near the starting structure, and from the starting structure too where the guess goes far. A few collinear magnetic orders are tried wherever a moment survives, and the relaxation keeps the starting symmetry unless such an order lowers it. All this is at 0 K, for perfectly ordered crystals, without zero-point energy, spin–orbit coupling or a Hubbard U. D3 adds an attraction between pairs of atoms, whose strength goes by their elements and their numbers of neighbours. It is used with Becke–Johnson damping and without its three-body term. D4 has one, but its pair terms differ too, since they depend on charges and have other fitted numbers. In the binding between layers, chains or molecules, that difference outweighed the triples in about half of 38 crystals that we compared. For some elements the pairs' strength can change abruptly with the number of neighbours, which put steps of up to 75 meV per atom in the energies of their measured crystals as we scaled the cells. Such steps turned up with Cr, Mn, Fe, Co, Ni, Ge, Mo, Tc, Ru, Pd, In, Sn, W, Re, Tl and Pb, though seldom with some of them."}, "notes": ["The dispersion term of r²SCAN+D3 can change abruptly with an atom's number of neighbours. As we scaled measured crystals' cells, this put steps of up to 75 meV per atom in the energies of some with Mn, and of up to 13 meV per atom in the energies of some with Mo. We didn't check this crystal or its elements' references for such a step. One could make its cell and energy wrong."], "caution": "Some of these results are doubtful; see the notes after them.", "structure": {"cell": {"a": 10.442, "b": 9.429, "c": 7.121, "beta": 106.94}, "sites": [["Mn", "4g", 0, 0.1835, 0], ["Mn", "4i", 0.2058, 0, 0.3624], ["Mo", "4h", 0, 0.2491, 0.5], ["Mo", "4i", 0.2688, 0, 0.9052], ["O", "4i", 0.1416, 0, 0.0376], ["O", "4i", 0.1971, 0, 0.6483], ["O", "8j", 0.042, 0.1525, 0.3068], ["O", "8j", 0.136, 0.3462, 0.0295], ["O", "8j", 0.1397, 0.354, 0.609]], "relaxed_in": "r²SCAN+D3", "starting_structure": "a measured one from the Crystallography Open Database", "before_relaxation": {"space_group": "C2/m", "cell": {"a": 10.469, "b": 9.516, "c": 7.143, "beta": 106.28}, "sites": [["Mn", "4g", 0, 0.183, 0], ["Mn", "4i", 0.2047, 0, 0.3613], ["Mo", "4h", 0, 0.2516, 0.5], ["Mo", "4i", 0.2707, 0, 0.905], ["O", "4i", 0.1413, 0, 0.0365], ["O", "4i", 0.2029, 0, 0.6534], ["O", "8j", 0.0416, 0.1545, 0.3096], ["O", "8j", 0.1355, 0.3496, 0.0302], ["O", "8j", 0.1369, 0.3548, 0.6083]]}}, "values": {"volume_Å3_per_atom": 13.97, "density_g_per_cm3": 4.26, "formation_energy_eV_per_atom": -2.154, "band_gap_eV": 1.84, "least_direct_gap_eV": 1.86, "magnetic_order": "antiferromagnetic", "net_spin_moment_μB_per_formula_unit": 0.0, "largest_atomic_spin_moment_μB": 4.05}, "measured": ["Measured at an unlisted temperature: a = 10.469 Å, b = 9.516 Å, c = 7.143 Å and β = 106.28° (Abrahams and Reddy, Journal of Chemical Physics 43, 2533, 1965; COD 1527061). The relaxed volume is 1.8% smaller. In the measured cell, the relaxed fractional coordinates put every atom within 0.07 Å of its measured place."], "notes_on_the_results": {"notes": ["Relaxed MnMoO₄: space group C2/m, 24 atoms in the primitive cell, 13.97 Å³ per atom, 4.26 g/cm³", "Neighbours: Mn1 and Mn2 have 6 O at 2.06 to 2.24 Å [MnO₆ octahedron, angles 79 to 99°]. Mo1 and Mo2 have 4 O at 1.74 to 1.84 Å [MoO₄ tetrahedron, angles 105 to 119°]. O1 has 1 Mo at 1.84 Å and 3 Mn (1 at 2.21 and 2 at 2.24 Å). O2, O4 and O5 have 1 Mo at 1.74 to 1.76 Å and 1 Mn at 2.06 to 2.09 Å (Mo–O–Mn 154 to 166°). O3 has 1 Mo at 1.81 Å and 2 Mn at 2.12 and 2.18 Å. The shortest Mn–Mn distance is 3.32 Å and Mn–Mo 3.50 Å.", "Formation energy: −2.154 eV per atom, from antiferromagnetic δ-Mn (space group Im-3m, not its usual form), bcc Mo (space group Im-3m) and O₂ molecules.", "D3's coefficients for Mn and Mo aren't steady in this crystal. As its lengths go from 85% to 102%, their change moves D3's energy by 46 meV per atom, by the program s-dftd3. In our tests of HSE06+D3, crystals in which it moved by over 8 meV per atom typically came out 2% larger in volume than in r²SCAN+rVV10, and others 3% smaller. So this cell and its energy may be false.", "Magnetism: antiferromagnetic, with no net moment. Spins are parallel out to 5.09 Å, and opposed in all of the Mn2–Mn2 pairs at 5.22 Å and in all of the Mn1–Mn1 pairs at 5.37 Å. The moments within atomic spheres, whose radii are about 0.4 of each atom's shortest bond and so grow with it, are Mn1 ±4.05, Mn2 ±4.05, Mo2 ±0.04 μB.", "This is the lowest state found from 22 collinear starts. On the structure relaxed from parallel spins, rougher runs with fewer k-points give the states these energies in meV per Mn, by the share of pairs that are opposed: this order (none of Mn1–Mn2 at 3.32 Å, none of Mn2–Mn2 at 5.09 Å and all at 5.22 Å), −14.4; none of Mn1–Mn2 at 3.32 Å, half of Mn2–Mn2 at 5.09 Å and all at 5.22 Å, −13.0; none of Mn1–Mn2 at 3.32 Å, all of Mn2–Mn2 at 5.09 Å and none at 5.22 Å, −12.5; all of Mn1–Mn2 at 3.32 Å, none of Mn2–Mn2 at 5.09 Å and all at 5.22 Å, −8.4; parallel, 0. With the full k-points, and relaxed only where that promised a gain, this state lies 14.4 meV per Mn below parallel spins. Relaxing this order promised next to no gain, so its structure is the one to which the parallel start relaxed. The list leaves out further states, from −11.9 up.", "Band gap (r²SCAN+D3): 1.84 eV, indirect. The least direct gap is 1.86 eV. That is in the zone of the magnetic cell, which is twice as large as the crystal's primitive cell and folds its bands."], "on_the_method": {"caveats": ["D3's coefficients for Mn and Mo aren't steady in this crystal. As its lengths go from 85% to 102%, their change moves D3's energy by 46 meV per atom, by the program s-dftd3. In our tests of HSE06+D3, crystals in which it moved by over 8 meV per atom typically came out 2% larger in volume than in r²SCAN+rVV10, and others 3% smaller. So this cell and its energy may be false.", "D3's coefficients change steeply with this crystal's size, which may have given it a false cell, energy, modulus or magnetic order."]}}, "run_times": {"this_calculation": ["The learned potential PET-OMat, first guess at the structure, which DFT may not use (24 atoms): 8 s on 4 vCPUs (AMD EPYC).", "r²SCAN+D3 single point, 24 runs (spin-polarised): from 9 s (24 atoms, 36 k-points, light settings) to 98 s (48 atoms, 72 k-points) on 16 vCPUs, summing to 10 min.", "r²SCAN+D3 single point, 6 runs (24 atoms, spin-polarised, light settings): from 15 s to 35 s (both of those: 18 k-points) on 4 vCPUs (Intel Xeon), summing to 2.3 min.", "r²SCAN+D3 relaxation (24 atoms, 32 k-points, spin-polarised, 7 steps): 19 s on 16 vCPUs (Intel Xeon).", "r²SCAN+D3 single point with band energies, 2 runs (48 atoms, 72 k-points, spin-polarised): 2.3 min (bands at 26 k-points) and 3.3 min (bands at 51 k-points) on 16 vCPUs.", "s-dftd3, D3 dispersion energies at several volumes (24 atoms): 1 s on 4 vCPUs (AMD EPYC).", "Together these used 4.5 vCPU-hours."]}}